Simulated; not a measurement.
{"formula": "Ir2CuAl4", "space_group": "R-3m", "property": "vacancy", "of": {"defect": "Ir vacancy", "charge": 0}, "method": {"name": "r²SCAN supercell, relaxed in a fixed cell", "program": "dft", "known_error": "In 25 pure metals the vacancy's energy was 0.3 eV from the measured one on average and up to 1.1 eV off; no alloy or metallic compound was checked, and of magnetic compounds only two oxides, whose O vacancies were 0.3 and 0.9 eV too high."}, "notes": ["It is in a supercell of 49 atoms that repeats every 9.3 Å.", "In the compound the chemical potential of Ir is at most its element's, and wherever it is lower, the vacancy costs less by as much.", "The values leave out spin–orbit coupling."], "structure": {"cell": {"a": 4.211, "c": 19.974}, "sites": [["Ir", "6c", 0, 0, 0.2558], ["Cu", "3a", 0, 0, 0], ["Al", "6c", 0, 0, 0.1305], ["Al", "6c", 0, 0, 0.3871]], "relaxed_in": "r²SCAN", "starting_structure": "a calculated one from the Alexandria database"}, "values": {"formation_energy_with_its_atom_put_in_its_element_eV": 2.91, "the_same_with_no_atom_moved_eV": 3.23, "element_as": "fcc Ir (space group Fm-3m)", "change_of_net_moment_muB": 0.0}, "ground_state": {"method": "r²SCAN", "program": "dft", "energy_above_hull_meV_per_atom": 20, "magnetic_order": "none"}, "notes_on_the_results": {"notes": ["Relaxing moves the nearest atoms: 8 Al by between 0.17 Å inwards and 0.11 Å outwards; 3 Cu by 0.05 Å outwards.", "A learned potential (PET-OMat) gave DFT its first guess, and found no other low minimum by pushing the atoms around this vacancy."]}, "run_times": {"this_property": ["The learned potential PET-OMat, relaxations of a supercell with a vacancy (48 atoms, 1 defect position): 28 s on 16 vCPUs (AMD EPYC).", "r²SCAN relaxation in a fixed cell, 2 runs (3×3×3 k-mesh): 20 s (48 atoms, 4 steps) and 63 s (49 atoms, 5 steps) on 16 vCPUs.", "r²SCAN single point, 4 runs (48 atoms): from 12 s (3×3×3 k-mesh) to 66 s (243 k-points) on 16 vCPUs (AMD EPYC), summing to 2.4 min.", "r²SCAN single point, 2 runs (7 atoms): 5 s (189 k-points) and 14 s (1,701 k-points) on 4 vCPUs (AMD EPYC).", "Together these used 69 vCPU-minutes.", "Its runs, timed or not, include those on the perfect crystal, but not any shared ones behind its element's energy."]}}